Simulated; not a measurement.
{"formula": "La2Ni4Sb3P", "space_group": "P-4m2", "property": "orbital make-up of the electronic states", "method": {"name": "r²SCAN, with Löwdin's projections of the states", "program": "our DFT code", "known_error": "In our tests on 61 crystals, our DFT code and VASP agreed within 0.05 eV on a centre and 1 point on a share nine times in ten, but another choice of orbitals often changes a share by 10 to 60% of itself, and typically moves a centre by 0.1 eV, or by 0.3 for an early metal's d and 0.7 for a metal's p."}, "notes": ["Our DFT code projects the states on free atoms' orbitals, made orthogonal by Löwdin's method, and our own script averages over energy, so counts and shares are approximate.", "A shell's centre is the mean energy of the middle 80% of its filled states, over all its element's atoms, and its marks are the means around their 10% and 90% points. Its count includes its share of the bonds, so a formally empty shell has one too.", "Energies are from the Fermi level, and states are counted down to −12 eV, or −17 for La 5d, Sb 5s, Sb 5p and P 3p. A shell may have gaps between its marks, so its centre is a mean and needn't be a level. Weight in a distant band can pull a mark far out, and the centre too.", "Densities of states are of both spins, and are converged to about 5%, except beside narrow peaks and in dips. Those at the Fermi level are averaged over about 0.1 eV, so beside a steep edge they take in its tail.", "The rest of the states lies in shells that aren't named, such as most elements' outer s, or in no orbital, as between the atoms. Most metals' empty p shells aren't projected on, so their neighbours' counts and shares take in part of that weight.", "The d shell of La is wide enough to take in part of the neighbours' states, so its weight in the filled states and at the Fermi level can be too high.", "The f shell of La is empty in the free atom, so its count is mixed in from other states, and its weight in the filled states and at the Fermi level depends much on the projection.", "These states are calculated without spin–orbit coupling, which would split Sb 5p."], "structure": {"cell": {"a": 4.42, "c": 9.799}, "sites": [["La", "2g", 0, 0.5, 0.2536], ["Ni", "1a", 0, 0, 0], ["Ni", "1b", 0.5, 0.5, 0], ["Ni", "2g", 0, 0.5, 0.6072], ["Sb", "1c", 0.5, 0.5, 0.5], ["Sb", "2g", 0, 0.5, 0.8696], ["P", "1d", 0, 0, 0.5]], "relaxed_in": "r²SCAN", "starting_structure": "a calculated one from the Alexandria database"}, "values": {"filled_shells": {"La 5d": {"electrons_per_atom": 2.3, "centre_eV": -2.94, "lower_mark_eV": null, "upper_mark_eV": -0.5}, "La 4f": {"electrons_per_atom": 0.2, "centre_eV": -1.86, "lower_mark_eV": -5.2, "upper_mark_eV": -0.3}, "Ni 3d": {"electrons_per_atom": 8.9, "centre_eV": -1.97, "lower_mark_eV": -3.6, "upper_mark_eV": -0.8}, "Sb 5s": {"electrons_per_atom": 1.5, "centre_eV": -10.12, "lower_mark_eV": -11.2, "upper_mark_eV": -6.3}, "Sb 5p": {"electrons_per_atom": 3.5, "centre_eV": -3.71, "lower_mark_eV": -5.6, "upper_mark_eV": -1.1}, "P 3p": {"electrons_per_atom": 3.6, "centre_eV": -3.97, "lower_mark_eV": -6.5, "upper_mark_eV": -1.3}}, "states_at_the_fermi_level_per_eV_per_atom": 0.38, "mean_states_per_eV_per_atom_in_ranges_from_the_fermi_level": {"−1.5 to 0 eV": 0.91, "−0.3 to 0 eV": 0.51, "0 to 0.3 eV": 0.38, "0 to 1.5 eV": 0.36}, "shares_at_the_fermi_level_percent": {"Ni 3d": 47, "Sb 5p": 20, "La 5d": 16, "P 3p": 5, "La 4f": 4, "Sb 5s": 2, "the rest": 6}, "states_at_the_fermi_level_per_eV_per_atom_of_its_element": {"La 5d": 0.31, "La 4f": 0.076, "Ni 3d": 0.44, "Sb 5s": 0.02, "Sb 5p": 0.25, "P 3p": 0.2}}, "ground_state": {"method": "r²SCAN", "program": "our DFT code", "energy_above_hull_meV_per_atom": 73, "magnetic_order": "none"}, "notes_on_the_results": {"notes": ["Part of La 5d lies far down, among the s bands, which pull its lower mark down to −8.7 eV, so that isn't given as a value.", "Within 1.5 eV of the Fermi level the density of states, per eV and atom and averaged over about 0.1 eV, is highest (2.50) at the lower end of that range. Within 1.5 eV of the Fermi level it is lowest (0.28) at +1.00 eV."]}, "run_times": {"this_property": ["Our DFT code, r²SCAN single point with density of states (10 atoms, 256 k-points, 1,575-point k-mesh for the density of states): 36 s on 16 vCPUs (AMD EPYC)."]}}